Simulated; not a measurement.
{"defect": "a dangling bond on Ga, backed by two As and one O", "passivant": "NH₂", "place": "0.4 Å into the In₀.₅Ga₀.₅As from interface 1, the upper cation-terminated (001) face of In₀.₅Ga₀.₅As under Al₂O₃", "stack": "Al₂O₃ on cation-terminated In₀.₅Ga₀.₅As(001)", "series": ["one dangling bond's passivants (at H114, a dangling bond on Ga, backed by two As and one O) in a stack of Al₂O₃ on cation-terminated In₀.₅Ga₀.₅As(001), by the passivant", "NH₂ on the dangling bonds in a stack of Al₂O₃ on cation-terminated In₀.₅Ga₀.₅As(001)"], "model": "The clean cell has 262 atoms and is 11.8 × 11.7 Å in the plane. It repeats 19 Å of In₀.₅Ga₀.₅As and 13 Å of amorphous Al₂O₃, with no vacuum. The cell is a periodic stack of 19 Å of In₀.₅Ga₀.₅As(001), at its own r²SCAN lattice in the plane, and 13 Å of amorphous Al₂O₃, of about 3.2 g/cm³. The alloy is ordered, with In and Ga in alternate planes that are normal to the interface. The channel's two faces have 19 In–O, 14 Ga–O and 2 Ga–H bonds. The film has just enough oxygen to close every shell. The learned potentials NEP89 and PET-MAD melted the film and cooled it over about 140 ps, with restraints that kept the faces' chosen bonds, the layers and a small dipole, and kept it from crystallising. It was chosen from several such quenches for a clean gap and a weak field in the channel, in r²SCAN. r²SCAN made and undid 12 defects in it, to let it settle, and relaxed its atoms and its period. A real interface has many local structures, and this is only one model. The disorder of so small a cell leaves a built-in field of about 0.5 V/nm in the film, in HSE06, which shifts its levels with depth.", "method": "Plane-wave PAW DFT in our DFT code, with waves that fade out about a cutoff of 510 eV and end at 561, the one k-point (¼, ¼, ¼) and 0.01 eV of Gaussian smearing. The meta-GGA r²SCAN and the screened hybrid HSE06 each relaxed all the atoms, at a fixed lattice. The learned potential PET-MAD, which knows no charge, relaxed 10 starts of the bare defect and 62 with the passivant, and proposed their forms. Rough neutral single points, and then the relaxed states' orbitals, suggested which charges could be stable with the Fermi level between about -1.6 and 2.5 eV on HSE06's scale below. No charge past ±4 was tried, nor past ±2 in a cell that differs from the clean one only by an O atom or an added H. r²SCAN relaxed the likeliest forms, and any that were built by rule, with the charge +1, 0 or −1 when bare and 0 with the passivant. In each charge that the passivated one held, it also relaxed any new form among the lowest two that another learned potential found from those forms and 32 or more distortions. For the passivated defect that search had two rounds, whose starts and forms are counted together, repeats included. The second had more and other distortions, and handed up to twice as many forms to r²SCAN. HSE06 relaxed the lowest of them, and further starts. Each charge's lowest state was then solved again with a free spin and a search for lower electronic states. A charge counts only if it stays at the defect, and its periodic images are removed by this study's own solution of Komsa and Pasquarello's model for layered dielectrics. The single points are only of the charges that HSE06 holds. So small a cell can't show a shallow level. A layer's band edges are calculated apart, in the same functional on a k-mesh, and lined up by the potential at its inner atoms. They are the bulk material's, and lack a thin layer's confinement, though a monolayer's are those of the lone sheet. A crystal's have r²SCAN's shift from spin–orbit coupling, which nothing else has, and a glass's lie in the tails of its bands. No energy has vibrations or temperature.", "known_errors": "Against 10 measured activation energies of H₂'s reaction with dangling bonds and of the H's loss, with zero-point terms, HSE06 was 0.35 eV off on average (16% of their size). That missed our marks, but beat predicting no change between like cases. The others' mean misses were: HISS 0.36 eV (17%), r²SCAN 0.39 eV (18%). At the Si and Ge of a channel, its barriers counted from H₂ in the gas were on average 0.33 eV too low (21%), and its energies to free an H atom 0.48 eV too high (18%). Some of the measured barriers count from H₂ dissolved in the oxide, which could move that first error by 0.1 eV (6%) either way. Those are all in Si, SiGe, SiC or SiO₂, and no other material's, passivant's or step's energy was checked. r²SCAN's anharmonic X–H stretches were on average 2.6% from 12 measured ones, some of them on free surfaces. That failed our check, as it did no better between like cases than predicting no change. Against 10 measured levels of dangling bonds at Si and SiC under SiO₂, HSE06 was 0.58 eV off on average (28% of the gap). That failed our check, as it did no better between like cases than predicting no change. On Si its +1/0 levels were on average 0.31 eV too low (28%), and its 0/−1 levels 0.13 eV too high (12%). On SiC those of a C adatom over a second-layer C, which may not be the measured centre, were 2.01 eV too high (62%). Against 46 measured levels of main-group defects in bulk crystals, placed in the middle of such stacks' channels, HSE06 gave a value for 43, and was 0.13 eV off on average (7% of the gap). That missed our marks, but beat predicting no change between like cases. Against 24 measured levels of transition metals placed likewise, HSE06 was 0.18 eV off on average (13% of the gap). That passed our check. Against 9 measured levels in insulators, which are less surely assigned, HSE06 gave a value for 7, and was 0.54 eV off on average (8% of the insulator's calculated gap), mostly too low. That missed our marks, but beat predicting no change between like cases. Against 36 measured valence offsets at insulators, HSE06 was 0.73 eV off on average (36% of their size), mostly too low. That missed our marks, but beat predicting no change between like cases. HSE06's isotropic hyperfine couplings were a median of 22% from 9 measured ones. That missed our marks, but beat predicting no change between like cases. This stack's HSE06 barrier for holes from In₀.₅Ga₀.₅As into amorphous Al₂O₃, as a mean over its interfaces, is 0.50 eV (19%) under one laboratory's measurement. This stack's HSE06 barrier for electrons from the valence edge of In₀.₅Ga₀.₅As into amorphous Al₂O₃, as a mean over its interfaces, is 0.08 eV (2%) under the median of 2 laboratories' measurements. A 4×4 k-mesh moved r²SCAN's formation energies of seven defects by up to 0.03 eV (about 1%) in a stack on Si that is 12 Å wide, and a Si vacancy's by 0.18 eV (about 5%) in one of 11 Å. The search for forms had one round unless the method says two, and it can miss a lower one, above all in a glass. After one round, a harder search put some charge over 0.1 eV lower in r²SCAN in 18 of 70 random defects, by 0.55 eV on average (19% of those formation energies) and up to 1.3. After two, a third round did so in 8 of 50 others, by 0.47 eV on average (23% of those formation energies) and up to 1.0. A state with fewer than two unpaired electrons had our DFT code's light search for lower electronic states, and its standard one lowered none of 180 such states. In 139 defects, VASP's r²SCAN levels on the same structures differed by 0.02 eV on average (0.8% of the first layer's HSE06 gap). In 73 cases drawn at random, a wider search from another seed found a passivated form over 0.1 eV lower in r²SCAN for 21, by up to 3.44 eV (74% of its binding energy). In 69 cases, VASP's r²SCAN binding energy on the same structures differed by 0.03 eV on average (0.5%).", "notes": ["The stack was built round an H atom at this site, so a larger passivant may have less room than one that was there as the insulator grew.", "In each charge the search preferred forms in which the passivant stays as a cap on that atom. One with other bonds can be lower.", "Bare: At a level outside the gap of In₀.₅Ga₀.₅As, one of the two charges would in time give its carrier to those bands. It stays at the defect here, since this thin cell's gap is wider or its own atoms hold it.", "With the passivant: No other charge was run, as no form had an orbital at the defect that could take one in that range. This cell can't show a shallow level.", "With the passivant: The defect may have further levels in its own layer's wider gap, since a charge whose orbital lies in the bands of In₀.₅Ga₀.₅As can't be kept on it here."], "conventions": "Edges, levels and orbitals count from each functional's own valence edge of In₀.₅Ga₀.₅As, where that layer comes nearest to the bare defect. A built-in field makes that edge vary with depth, which moves any energy that changes the charge. A binding energy is what it takes to remove the passivant, and a reaction energy is negative where passivation gives energy off. An energy at an edge or at mid-gap has the Fermi level there in In₀.₅Ga₀.₅As, and each defect in its lowest held charge. Atoms keep their numbers in the clean stack, added ones follow those, and z runs across the layers. Each near atom is at its periodic image nearest the defect, so a bond may cross the cell's edge. An IAO charge is an atom's charge in our DFT code's intrinsic atomic orbitals.", "band_edges_eV": {"HSE06": {"In₀.₅Ga₀.₅As": {"valence": 0.0, "conduction": 0.52}, "amorphous Al₂O₃": {"valence": -2.36, "conduction": 3.07}}, "HISS": {"In₀.₅Ga₀.₅As": {"valence": 0.0, "conduction": 0.84}, "amorphous Al₂O₃": {"valence": -2.87, "conduction": 3.64}}, "TASK": {"In₀.₅Ga₀.₅As": {"valence": 0.0, "conduction": 0.83}, "amorphous Al₂O₃": {"valence": -1.9, "conduction": 4.22}}, "r²SCAN": {"In₀.₅Ga₀.₅As": {"valence": 0.0, "conduction": 0.19}, "amorphous Al₂O₃": {"valence": -1.74, "conduction": 2.63}}, "G₀W₀ from HSE06, in the bulk crystal, on HSE06's scale, with no like correction to the defect's levels": {"known_error": "G₀W₀'s edges aren't shown to be better than the hybrids'. It has no vertex terms or vibrations, its gap of Si is 1.41 eV, or 26% over the 1.12 measured at room temperature, and a start from r²SCAN made seven crystals' gaps 6 to 15% narrower.", "In₀.₅Ga₀.₅As": {"valence": -0.53, "conduction": 0.14}}}, "binding_energy_eV": {"against a free NH₂ radical": {"with both in charge 0": {"HSE06": 3.28, "HISS": 3.34, "r²SCAN": 3.38}, "at the valence edge": {"HSE06": 2.43, "HISS": 2.33, "r²SCAN": 2.82}, "at mid-gap": {"HSE06": 2.69, "HISS": 2.75, "r²SCAN": 2.92}, "at the conduction edge": {"HSE06": 2.95, "HISS": 3.17, "r²SCAN": 3.01}}}, "reaction_energy_at_mid-gap_eV": {"exchanging atoms with N₂ molecules and H₂ molecules": {"HSE06": -1.21, "HISS": -1.4, "r²SCAN": -1.44}, "from NH₃, giving off 1/2 H₂": {"HSE06": -0.1, "HISS": -0.17, "r²SCAN": -0.45}}, "effect on the gap of In₀.₅Ga₀.₅As": {"bare, it has the charge +1 across the gap, as a fixed charge or an ionised donor; with the passivant, it is neutral across the gap": ["HSE06", "HISS", "r²SCAN"]}, "lowest_held_charges_as_the_Fermi_level_rises_through_that_gap": {"bare": {"HSE06": ["+1"], "HISS": ["+1"], "TASK": ["+1", "0"], "r²SCAN": ["+1"]}, "passivated": {"HSE06": ["0"], "HISS": ["0"], "r²SCAN": ["0"]}}, "charge_transition_levels_eV": {"bare": {"+1/0": {"HSE06": 0.85, "HISS": 1.01, "TASK": 0.64, "r²SCAN": 0.56}, "0/−1": {"HSE06": 0.95, "HISS": 1.18, "TASK": 0.98, "r²SCAN": 0.73}}, "passivated": "No deep level was found."}, "agreement_of_the_functionals": {"spread_of_the_binding_energy_at_mid-gap": "0.23 eV, or 9% of HSE06's binding energy", "all_give_the_reaction_with_the_elements_one_sign": true, "all_give_one_effect_on_the_gap": true}, "bare_at_mid-gap_in_HSE06": [{"charge": "+1", "net_spin_moment_mu_B": 0, "atoms": [{"atom": "Ga102", "bonds_angstrom": {"O108": 1.83, "As94": 2.405, "As93": 2.49}, "bond_angles_degrees": [114.0, 115.5, 127.2], "iao_charge": 0.63, "iao_charge_in_the_clean_stack": 0.43}], "largest_move_of_a_host_atom_angstrom": {"within 5 Å": 0.49, "beyond": 0.04}, "included_correction_for_periodic_images_eV": 0.05}], "passivated_in_HSE06": [{"charge": "0", "net_spin_moment_mu_B": 0, "atoms": [{"atom": "N263", "bonds_angstrom": {"H265": 1.015, "H264": 1.016, "Ga102": 1.925}, "bond_angles_degrees": [105.6, 108.3, 108.9], "iao_charge": -0.83}, {"atom": "H264", "bonds_angstrom": {"N263": 1.016}, "iao_charge": 0.29}, {"atom": "H265", "bonds_angstrom": {"N263": 1.015}, "iao_charge": 0.28}, {"atom": "Ga102", "bonds_angstrom": {"N263": 1.925, "O108": 1.938, "As94": 2.454, "As93": 2.537}, "bond_angles_degrees": [95.3, 103.2, 107.1, 110.8, 118.8, 121.3], "iao_charge": 0.63, "iao_charge_in_the_clean_stack": 0.43}], "new_bonds_angstrom": {"Ga102–N263": 1.92, "N263–H264": 1.02, "N263–H265": 1.01}, "largest_move_of_a_host_atom_angstrom": {"within 5 Å": 0.3, "beyond": 0.12}, "included_correction_for_periodic_images_eV": 0.0, "near_atoms_angstrom": {"N263": [0.26, 0.31, -0.09], "H265": [0.89, -0.16, 0.56], "H264": [-0.34, 0.89, 0.49], "Ga102": [-0.81, -1.03, -0.96], "O108": [-1.78, -2.37, 0.07], "O182": [-1.06, -0.87, 2.65], "O231": [1.82, -1.47, 1.98], "O111": [3.0, 0.65, 0.97], "In99": [2.38, 2.12, -0.53], "As93": [-2.13, 0.61, -2.37], "Al147": [0.66, -0.7, 3.14], "As94": [0.69, -2.37, -2.35], "Al241": [-1.61, -2.49, 1.89], "Al145": [3.39, -1.03, 1.27], "O155": [1.33, 0.93, 3.41], "Al202": [2.69, 1.54, 2.43], "O184": [2.08, 2.95, 1.63], "O115": [-3.53, 1.81, 0.96], "O107": [3.8, -1.86, -0.22], "Al130": [-2.95, -0.3, 3.07], "In103": [-3.33, 2.49, -1.04], "Al188": [1.78, -3.15, 2.77], "In101": [-3.58, -3.53, -0.55]}}], "hydrogen's_vibrations_in_r²SCAN": {"charge": "0", "stretches_with_only_that_bond's_atoms_moving_per_cm": [{"bond": "N263–H265", "length_angstrom": 1.017, "with_H": {"harmonic": 3468, "anharmonic_fundamental": 3310}, "with_D": {"harmonic": 2534, "anharmonic_fundamental": 2449}}]}, "higher_forms_with_the_passivant": {"charge 0": {"r²SCAN": [{"eV_higher": 0.1, "net_spin_moment_mu_B": 0, "new_bonds_angstrom": {"In99–O137": 2.18, "Ga102–N263": 1.96, "Al143–O184": 1.83, "Al147–N263": 2.28, "N263–H264": 1.02, "N263–H265": 1.02}, "broken_bonds_angstrom": {"As96–In99": 3.79, "In99–O184": 3.21, "O112–Al143": 2.71}}, {"eV_higher": 0.22, "net_spin_moment_mu_B": 0, "new_bonds_angstrom": {"Ga102–N263": 1.94, "N263–H264": 1.02, "N263–H265": 1.02}}]}}, "run_times": ["r²SCAN relaxation in our DFT code, 16 runs (261 to 264 atoms): 158 to 562 s each on 16 vCPUs (AMD EPYC, Intel Xeon).", "search of the defect's forms with the learned potential PET-MAD, 3 runs (261 to 264 atoms): 201 to 546 s each on 16 vCPUs (AMD EPYC).", "r²SCAN single point with a search for lower states in our DFT code, 5 runs (261 to 264 atoms): 114 to 268 s each on 32 vCPUs (AMD EPYC, AMD EPYC 9755).", "r²SCAN rough single points on the proposed forms in our DFT code, 5 runs (261 to 264 atoms): 48 to 567 s each on 16 vCPUs (AMD EPYC, Intel Xeon).", "HSE06 relaxation in our DFT code, 6 runs (261 to 264 atoms): 266 to 595 s each on 32 vCPUs (AMD EPYC, Intel Xeon).", "HSE06 single point with a search for lower states in our DFT code, 4 runs (261 to 262 atoms): 55 to 105 s each on one H200.", "HSE06 relaxation in our DFT code (261 atoms): 43 s on one H200.", "HISS single point with a search for lower states in our DFT code, 3 runs (261 atoms): 72 to 185 s each on one H200.", "HISS single point with a search for lower states in our DFT code, 2 runs (262 to 264 atoms): 73 to 74 s each on one H100.", "TASK single point with a search for lower states in our DFT code, 4 runs (261 to 262 atoms): 114 to 194 s each on 32 vCPUs (AMD EPYC).", "relaxations with a learned potential, and not DFT, 2 runs (264 atoms): 8 to 16 s each on one shared H100.", "HSE06 single point with a search for lower states in our DFT code (264 atoms): 1,078 s on 60 vCPUs (AMD EPYC).", "r²SCAN displacements of hydrogen in our DFT code (264 atoms): 419 s on 16 vCPUs (AMD EPYC)."]}